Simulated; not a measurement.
{"formula": "Y4FeGa12", "space_group": "Im-3m", "property": "plasma frequency and Fermi velocity", "method": {"name": "r²SCAN", "program": "The DFT code and BoltzTraP2 26.3.1", "known_error": "In our tests on 28 metals, its plasma frequencies missed the measured ones by 13% in the median and were mostly too high, most of all in the magnets Fe and FeSn, at 1.7 and 2.6 times the measured."}, "notes": ["BoltzTraP2 interpolated the bands from 3107 irreducible k-points. The sums over the Fermi surface are at 300 K, without spin–orbit coupling. The plasma frequency is Drude's, unscreened. All electrons are taken to have one mean free path λ, which isn't calculated. Correlations that make electrons heavier are left out.", "These are the figures of the magnetic order that is given, and can change much with that order.", "The remaining notes are on the crystal's structure and ground state.", "r²SCAN puts the magnetic metals Cr, Fe and Co too low in energy beside many of their compounds, so one that has been made can seem unstable, most of all where that element is among its competing phases.", "r²SCAN can give a metal moments that are too large, or that the real one lacks, and can choose the wrong order."], "structure": {"cell": {"a": 8.553}, "sites": [["Y", "8c", 0.25, 0.25, 0.25], ["Fe", "2a", 0, 0, 0], ["Ga", "12d", 0.25, 0, 0.5], ["Ga", "12e", 0.2898, 0, 0]], "relaxed_in": "r²SCAN", "starting_structure": "a measured one from the Crystallography Open Database"}, "values": {"plasma_frequency_eV": 4.06, "rms_fermi_velocity_1e5_m_per_s": 6.39, "resistivity_times_mean_free_path_1e-16_ohm_m2": 20.4, "spin_polarisation_of_current_percent": -21}, "ground_state": {"method": "r²SCAN", "program": "dft", "energy_above_hull_meV_per_atom": 21, "magnetic_order": "ferromagnetic"}, "notes_on_the_results": {"notes": ["The mean plasma frequency is 2.56 eV for the majority spin and 3.16 eV for the minority spin, which add in squares. In these sums the two spins have 0.10 and 0.18 states per eV and atom, with root-mean-square velocities of 6.73 and 6.19 × 10⁵ m/s. With one relaxation time, the current's spin polarisation is 21%, in favour of the minority spin."]}, "run_times": {"this_property": ["r²SCAN single point with band energies, 17 runs (17 atoms, 256 k-points, spin-polarised): from 19 s (bands at 20 k-points) to 2.0 min (bands at 777 k-points) on 16 vCPUs (AMD EPYC), summing to 19 min.", "BoltzTraP2, band interpolation and Boltzmann transport, 7 runs (17 atoms): from 7 s (12 bands, 20 irreducible k-points) to 2.8 min (13 bands, 3,107 irreducible k-points) on 4 vCPUs (AMD EPYC), summing to 4.0 min.", "Together these used 5.4 vCPU-hours."]}}